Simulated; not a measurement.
{"film": "MoSi2", "face": "tetragonal MoSi₂(112)", "precursor": "Mo(PF3)6", "co_reactants": ["SiH4"], "about": "A calculated cycle of thermal atomic layer deposition (ALD), in growth on one face of the film itself, so it says nothing of nucleation on another material. Its values are calculated, and use a measurement only where they say so. The precursor and the process may never have been tried, and volatility wasn't calculated. * marks an adsorbed species, (g) a gas and (s) a solid. Formulas show which atoms are joined, and no multiple bonds.", "caveat": "In rev-vdW-DF2's tests of this slab with Cl, CO and an adatom, a finer k-mesh than the energies' moved an energy of adsorption by up to 0.02 eV (1.8%), a wider cell (where the site was the same) by 0.03 eV (2.3%), and more held layers by 0.09 eV (7.4%), where the percentages are of those energies' mean size. Its outer atoms shift off their symmetric places, in patterns that lie within 0.02 eV a cell of one another. The film is taken to be this form of the crystal, though it may grow in another, or be amorphous.", "series": ["Thermal ALD on tetragonal MoSi₂(112) with SiH4, in which the metal's precursor changes", "Thermal ALD on tetragonal MoSi₂(112) from Mo(PF3)6, in which the co-reactant changes", "Thermal ALD from Mo(PF3)6 and SiH4, in which the film or its face changes"], "conditions": "Mo(PF3)6 at 10 Pa for 2 s, then SiH4 at 100 Pa for 10 s, each followed by 5 s in vacuum.", "method": {"slab": "The slab was cut from the crystal at rev-vdW-DF2's lattice (a = 3.215, c = 7.867 Å), and is 8.3 Å thick, with its lowest 57% of atoms held and Si outermost. In rev-vdW-DF2 it had the lowest surface energy of 19 endings of 9 low-index faces that aren't polar, each in its smallest cell, at chemical potentials midway between those of the film's equilibria with its two neighbouring solids.", "dft": "Plane-wave PAW DFT in our DFT code. Each adsorbed fragment and each step was calculated alone on a slab about 11 to 14 Å wide. Learned potentials proposed poses and paths, and rev-vdW-DF2 gave the structures and the adsorbates' harmonic vibrations. r²SCAN+rVV10, optB88-vdW and RPBE are single points on those. optB88-vdW is close kin to rev-vdW-DF2, so their agreement shows little. RPBE has no dispersion, and can leave a molecule unbound on those structures, which acts as a false barrier to its landing, so its kinetics means little for bulky precursors.", "network": "The steps were listed by rule: the loss of each ligand, the scissions of small fragments, chosen transfers of H and of ligands, and the ways to volatile products. A step outside that list may be faster. A metal complex or silane that any of our cycles doses is taken only in the pose in which it lands, even where a step makes it on the face. Some have a form that is lower by 0.2 to about 2 eV, so such a step can be far too slow.", "rates": "Harmonic transition-state theory, on the adsorbates' own modes less a saddle's lowest, with those under 50 cm⁻¹ raised to that, and ideal gases with their full entropy. There's no tunnelling, and equivalent paths count once. Diffusion and a molecule's landing in its adsorbed state are assumed to have no barrier. An atom joins or leaves a solid, with no barrier, as a bare adatom. On a flat face a lone one usually lies well above the solid, so the last ligand may leave more easily at a real step or island. A metal atom can also do so with one of the face's O, as at a kink, and in a further run with one halogen. Either can give etching, which may or may not be real. Where DFT's layers of a compound film's own elements, or of Al or Zn, gather into islands, atoms also pass straight between those and the solids, which can speed etching as well as growth, though a step's values are a lone adatom's. Other atoms first have to leave theirs.", "simulation": "Our own mean-field rate equations, with 15 sites a nm² and nothing fitted to measurements, ran from the clean face for up to 100 cycles. Residues can go on building up for thousands, so even a growth that isn't marked as still changing may later fall, or stop. By-products never return, one with a metal, Si or B but no C or H leaves no faster than its vapour pressure in that functional allows (where it isn't also a reactant, and the calculated solids and 100 Pa of O2 can make it up; RPBE's is often many powers of ten above the others', and can give false etching), and the face keeps its structure. In a cycle, residues stay on top and block the face, and a solid that their chemical potentials favour is only noted. The precursor was also run by itself, on the steps that all its cycles on this face share, and once more with its metal's carbides, nitrides, oxides and phosphides free to grow and one atomic layer of the film within reach. Any carbon of its own can also become graphite, with no barrier, in a third such run, and in no other. In those three its own O, and its N except on a nitride, are crowded as its other fragments are. No other solid has a surface of its own, so the model can miss the growth of an oxide that ends a real window. The cycles ended sooner only where they repeated exactly, or were very slow to integrate. Any others are marked as still changing if their deposit varied by over 5% plus 0.005 atoms a nm² in the last 30, unless they swing. A swing's mean can depend on the time steps. The metal and each calculated compound of the film's two elements can grow, with no barrier to nucleation or to mixing, though a bare metal atom reaches a compound only through its pure solid, and one atomic layer of the earlier film can react in each cycle, or in the whole of a reactant's run by itself. Many windows rest on that depth. Si or B that nothing takes up stays adsorbed, so its dose limits itself by assumption. Bare foreign adatoms that are under 1e-20 a site name no solid, unless the face also holds islands of them, or bare carbon chains.", "crowding": "A fragment's binding weakens as in DFT's layers of it, or of one with the same two or more atoms other than H, and steeply beyond the densest, which a small cell can make too sharp for a large ligand. Any other, and NH3, is raised by the layer's spreading pressure times its van der Waals footprint, and if it's volatile by at most its binding. Any attraction in DFT's layers is left out, unless single atoms gather into islands. A gas with a calculated vapour pressure counts as volatile above 1e-4 Pa, a sharp switch that can itself start or stop the growth. Only this cycle's own layers lend their curves, so another cycle on this face may crowd the same fragment differently. A molecule that may lie on top of the layer takes almost no room, so one that evaporates slowly can pile up past a layer. A metal complex's saddle is raised as its reactants are, and any other by the mean of its two sides. There are no hydrogen bonds between unlike species, so NH3 and H2O are hindered too much. In 5678 of our rev-vdW-DF2 calculations of a fragment or a saddle in a layer of another, made after this rule was chosen, the mean rise was 0.52 eV, and 0.80 eV by this rule, whose mean error was 0.50 eV (77% of the rises' mean size). 40% of those layers were of O, CO, Cl or F, and 75% on pure metals. A full layer can jam, since a step's products need their whole size in it, which can give a false lack of growth. Growth can be very sensitive to those sizes: making one residue 7% smaller cut one cycle's a hundredfold, and giving fragments that differ only in H their own sizes, in place of one, moved some onsets by over 200 K, in several functionals alike. The model also assumes that H crowds only H, that bare metal atoms crowd only each other, that a co-reactant's own O, N, halogen, Si, B, Al or Zn species crowd only each other (but for O beside a halide or oxide precursor), and that all the rest crowd each other. In DFT's layers those groups do crowd each other. The assumption stands in for a real layer's defects and for reactions on top of it, so the groups' amounts can add up to more than a real face holds. One further run has a single group."}, "checks_against_measurements": ["This model missed our pass mark against published processes (70% of each outcome right, and temperatures within 50 K, better than guessing their median and 75% in order). So did an earlier version, whose cases guided its changes. It ran at its own doses, on flat faces, and is fitted to no case, but wasn't built blind to any. Growth counted, self-limited or not, at any temperature that the paper tried, unless one foreign solid stayed favoured. The figures are rev-vdW-DF2's. Its new cases are too few for a pass. Of 6 processes that grew the metal, it grew it in 3, but all of those are just old cases with one more dose. In 6 that grew an oxide or a nitride, it grew no metal, but nothing else either. For 7 precursors, its temperatures of decomposition were a mean 219 K from the published ones (42% of the absolute temperature; +162 K with its sign), or 120 K (23%; +40 K) if their carbon can become graphite, against 85 K for guessing their median. Many of the published ones are only upper bounds, and one is disputed. On the old cases, which are no test of the changes, it grew the metal in 19 of the 24 that did (RPBE in 4, and rev-vdW-DF2 in 2 if every adsorbate crowds every other), and wrongly in 3 of the 11 that didn't. It was off by 78 K (16%; +58 K) in 18 lowest reported temperatures of growth, against 47 K for guessing, and by 267 K (50%; +255 K) in 8 of decomposition, or 126 K (24%; +37 K) with graphite, against 86 K. Temperatures outside 50 to 650 °C count as those ends, and without graphite 9 of the 15 precursors didn't decompose below 650 °C. Most of the processes that grew the metal burn the ligands of Ru, Rh or Ir, and none confirms the model's growth from a chloride, or of a silicide or an aluminide.", "Against the tabulated enthalpies of 26 whole reactions of 12 precursors (halides, carbonyls and RuO₄), for each molecule of precursor, the mean absolute error was 1.57 eV (47% of the mean size) in rev-vdW-DF2, 1.59 (47%) in r²SCAN+rVV10, 1.94 (57%) in optB88-vdW and 1.76 (52%) in RPBE. Every one was too far uphill in every method, so the methods' spread doesn't show this error. VASP repeated three of them in all but RPBE, and was a further 0.05 to 0.36 eV uphill (2% to 13% of the error). In rev-vdW-DF2, 93 differences between them of over 0.3 eV (5.1 on average) were 15% off, and 95% had the right sign. So rev-vdW-DF2 missed our pass mark (0.5 eV and 15%). For 3 that burn two precursors' ligands, the mean absolute error was 5.53 eV (8.9% of the mean size) in rev-vdW-DF2, 4.46 (7.1%) in r²SCAN+rVV10, 5.67 (9.1%) in optB88-vdW and 4.88 (7.8%) in RPBE. So rev-vdW-DF2 missed our pass mark (the same).", "Against 15 barriers of small molecules on Ru, Rh, Ir and NiAl, derived from measurements (three are those of functionals that match molecular beams, one of them RPBE), the mean absolute error was 0.41 eV (46% of the mean size) in rev-vdW-DF2, 0.50 (55%) in r²SCAN+rVV10, 0.35 (39%) in optB88-vdW and 0.16 (18%) in RPBE. On average rev-vdW-DF2 put the 7 from the gas 0.56 eV (77%) too low, the 5 splittings on the surface 0.29 eV (31%) too low and the 3 recombinations 0.28 eV (22%) too high. In rev-vdW-DF2, 29 differences between them of over 0.2 eV (0.87 on average) were 58% off, and 86% had the right sign. So rev-vdW-DF2 missed our pass mark (0.2 eV and 25%, with differences under 50% off and 85% right in sign). RPBE met it. Trends between faces are barely tested. No measured case had a halogen, a precursor or a large ligand, or was on Mo or a silicide.", "Against 9 binding energies of H, O and small molecules on Ru, Rh and Ir, derived from measurements, the mean absolute error was 0.33 eV (29% of the mean size) in rev-vdW-DF2, 0.49 (43%) in r²SCAN+rVV10, 0.33 (29%) in optB88-vdW and 0.29 (25%) in RPBE. In rev-vdW-DF2, all of them were too strong. RPBE's error is mostly that of NH₃ and two alkanes, which it binds too weakly or not at all. In rev-vdW-DF2, 7 differences between them of over 0.2 eV (0.61 on average) were 25% off, and 100% had the right sign. So rev-vdW-DF2 missed our pass mark (0.2 eV and 25%, with differences under 50% off and 85% right in sign). Trends between faces are barely tested. No measured case had a halogen, a precursor or a large ligand, or was on Mo or a compound."], "this_network": {"fragments": 34, "steps": {"with a saddle": 33, "with no saddle on their lowest proposed path": 1, "with an estimated top": 1, "dropped, since a fragment of theirs falls apart by itself": 1}, "layers": 9}, "how_steps_are_given": "Each functional's list is the reaction energy and the barrier (electronic, in eV), and log10 of the rate constant per second at 200, 300 and 400 °C. All are for the bare face, and count from reactants that lie apart, so crowding changes them. A rate is the constant times each reactant's coverage, and a landing's is for one site at its dose's pressure. The bonds and the prefactor are rev-vdW-DF2's, and the prefactor goes with the electronic barrier at 300 °C. The lists of fastest steps rank only scissions, chosen transfers and desorption, and not additions or most other reverse steps, which may be faster.", "cycle": {"simulation": "rev-vdW-DF2's at 400 °C", "outcome": "no growth of MoSi2", "route": "A closed route for one unit of film, which doesn't run at any useful rate. It's pieced together from the commonest steps in any of that simulation's cycles, with a preference for taking up a co-reactant and for ordinary by-products.", "net": {"reaction": "Mo(PF3)6(g) + 2 SiH4(g) → MoSi2(s) + 6 PF3(g) + 4 H2(g)", "electronic energy, and free energy at 200, 300 and 400 °C with each gas at 1 bar, in eV": {"rev-vdW-DF2": [1.24, -4.2, -5.22, -6.23], "r²SCAN+rVV10": [2.53, -2.91, -3.93, -4.95], "optB88-vdW": [1.78, -3.66, -4.68, -5.7], "RPBE": [0.45, -4.99, -6.01, -7.03]}, "agreement": "The functionals agree on the sign at 300 °C, where they differ by up to 2.08 eV, or 42% of its mean size.", "by_other_methods": {"about": "Enthalpy at 298 K, partly from measurement. The gases and the solid's free atoms are in each method, in Gaussians, with rev-vdW-DF2's vibrations. The atoms condense by their elements' measured enthalpies of sublimation (CRC Handbook, 2000), and a compound forms from its elements in rev-vdW-DF2. It has no spin–orbit coupling, whose lowering of a heavy atom would put deposition further downhill. No rate or simulation uses it. Against the tabulated enthalpies of 12 reductions of gaseous halides and oxides by H₂, the mean absolute error was 0.46 eV (20% of the mean size) in ωB97M-V, 0.55 (23%) in ωB97M(2) and 0.35 (15%) in CCSD(T). So ωB97M-V missed our pass mark (0.5 eV and 15%). On the 26 reactions by which the slabs' methods were checked, the mean absolute error was 0.72 eV (21% of the mean size) in ωB97M-V, 0.85 (25%) in ωB97M(2) and 0.32 (9.4%) in CCSD(T). On the 3 that burn ligands, the mean absolute error was 1.68 eV (2.7% of the mean size) in ωB97M-V, 1.68 (2.7%) in ωB97M(2) and 0.32 (2.1%) in CCSD(T) (on the 1 that gave a value). No scored case had Rh or Ir.", "enthalpy_at_25_°C_eV": {"ωB97M-V": 0.51, "ωB97M(2)": 1.22}}}, "doses": [{"dose": "Mo(PF3)6", "sum": "Mo(PF3)6(g) + 2 Si* → MoSi2(s) + 6 PF3(g)", "steps": [{"step": "Mo(PF3)6(g) → Mo(PF3)6*", "rev-vdW-DF2": [-0.51, 0.0, 3.5, 2.9, 2.4], "r²SCAN+rVV10": [-0.64, 0.0, 3.5, 3.5, 3.4], "optB88-vdW": [-0.73, 0.0, 3.5, 3.5, 3.4], "RPBE": [0.34, 0.34, -5.5, -4.6, -3.9]}, {"step": "Mo(PF3)6* → Mo(PF3)5* + PF3*", "rev-vdW-DF2": [-0.23, 1.35, -1.1, 1.4, 3.1], "r²SCAN+rVV10": [-0.14, 1.48, -2.5, 0.2, 2.1], "optB88-vdW": [-0.24, 1.25, 0.0, 2.2, 3.9], "RPBE": [0.88, 1.63, -4.1, -1.1, 1.0], "bonds_at_the_saddle": "Mo–P 3.65 Å", "log10_prefactor": 13.2}, {"step": "Mo(PF3)5* → Mo(PF3)4* + PF3*", "rev-vdW-DF2": [-0.02, 1.31, 0.4, 2.8, 4.5], "r²SCAN+rVV10": [-0.2, 1.44, -1.0, 1.7, 3.5], "optB88-vdW": [0.2, 1.29, 0.6, 3.0, 4.7], "RPBE": [0.41, 1.07, 3.0, 4.9, 6.3], "bonds_at_the_saddle": "Mo–P 3.96 Å", "log10_prefactor": 14.3}, {"step": "Mo(PF3)4* → Mo(PF3)3* + PF3*", "rev-vdW-DF2": [-0.57, 0.35, 9.9, 10.5, 11.0], "r²SCAN+rVV10": [-0.57, 0.46, 8.8, 9.6, 10.2], "optB88-vdW": [-0.41, 0.31, 10.3, 10.9, 11.2], "RPBE": [-0.42, 0.23, 11.2, 11.6, 11.9], "bonds_at_the_saddle": "Mo–P 3.11 Å", "log10_prefactor": 13.6}, {"step": "Mo(PF3)3* → Mo(PF3)2* + PF3*", "rev-vdW-DF2": [0.2, 0.89, 4.8, 6.4, 7.5], "r²SCAN+rVV10": [0.29, 1.1, 2.5, 4.5, 6.0], "optB88-vdW": [0.21, 0.82, 5.5, 7.0, 8.1], "RPBE": [0.09, 0.76, 6.1, 7.5, 8.5], "bonds_at_the_saddle": "Mo–P 3.10 Å", "log10_prefactor": 14.2}, {"step": "Mo(PF3)2* → Mo(PF3)* + PF3*", "rev-vdW-DF2": [1.3, 1.4, -0.6, 1.8, 3.6], "r²SCAN+rVV10": [1.39, 1.6, -2.6, 0.3, 2.4], "optB88-vdW": [1.31, 1.37, -0.8, 1.7, 3.5], "RPBE": [1.33, 1.33, -0.9, 1.6, 3.4], "bonds_at_the_saddle": "Mo–P 3.56 Å", "log10_prefactor": 14.2}, {"step": "Mo(PF3)* → Mo* + PF3*", "rev-vdW-DF2": [1.21, 1.36, -0.5, 1.9, 3.6], "r²SCAN+rVV10": [1.28, 1.59, -3.1, -0.1, 2.0], "optB88-vdW": [1.22, 1.29, -0.5, 1.9, 3.5], "RPBE": [1.43, 1.43, -2.8, 0.0, 1.9], "bonds_at_the_saddle": "Mo–P 3.99 Å", "log10_prefactor": 13.8}, {"step": "PF3* → PF3(g)", "times": "6", "rev-vdW-DF2": [0.4, 0.4, 13.0, 13.1, 13.1], "r²SCAN+rVV10": [0.6, 0.6, 11.4, 12.3, 12.9], "optB88-vdW": [0.38, 0.38, 13.0, 13.1, 13.1], "RPBE": [-0.29, 0.0, 13.0, 13.1, 13.1], "log10_prefactor": 16.6}, {"step": "Mo* → Mo(s)", "reaction_energy_eV": {"rev-vdW-DF2": -0.7, "r²SCAN+rVV10": -0.64, "optB88-vdW": -0.71, "RPBE": -0.48}}, {"step": "1/2 Mo(s) + Si* → 1/2 MoSi2(s)", "times": "2", "reaction_energy_eV": {"rev-vdW-DF2": -0.72, "r²SCAN+rVV10": -0.85, "optB88-vdW": -0.66, "RPBE": -0.72}}]}, {"dose": "SiH4", "sum": "2 SiH4(g) → 4 H2(g) + 2 Si*", "steps": [{"step": "SiH4(g) → SiH4*", "times": "2", "rev-vdW-DF2": [-0.23, 0.0, 5.2, 5.1, 5.1], "r²SCAN+rVV10": [-0.22, 0.0, 5.2, 5.1, 5.1], "optB88-vdW": [-0.28, 0.0, 5.2, 5.1, 5.1], "RPBE": [0.1, 0.1, 3.1, 3.6, 3.9]}, {"step": "SiH4* → SiH3* + H*", "times": "2", "rev-vdW-DF2": [-1.08, 0.46, 6.4, 7.2, 7.7], "r²SCAN+rVV10": [-1.25, 0.39, 7.2, 7.8, 8.3], "optB88-vdW": [-1.06, 0.55, 5.5, 6.4, 7.0], "RPBE": [-1.09, 0.6, 5.0, 6.0, 6.7], "bonds_at_the_saddle": "Si–H 1.83 Å", "log10_prefactor": 11.2}, {"step": "SiH3* → SiH2* + H*", "times": "2", "rev-vdW-DF2": [-0.35, 0.28, 8.9, 9.3, 9.6], "r²SCAN+rVV10": [-0.47, 0.24, 9.2, 9.6, 9.9], "optB88-vdW": [-0.28, 0.4, 7.5, 8.2, 8.7], "RPBE": [-0.2, 0.49, 6.6, 7.4, 8.0], "bonds_at_the_saddle": "Si–H 1.99 Å", "log10_prefactor": 11.7}, {"step": "SiH2* → SiH* + H*", "times": "2", "rev-vdW-DF2": [-0.22, 0.57, 6.9, 7.9, 8.6], "r²SCAN+rVV10": [-0.29, 0.65, 6.1, 7.3, 8.1], "optB88-vdW": [-0.13, 0.63, 6.4, 7.4, 8.2], "RPBE": [-0.25, 0.64, 6.2, 7.3, 8.1], "bonds_at_the_saddle": "Si–H 2.00 Å", "log10_prefactor": 13.0}, {"step": "SiH* → Si* + H*", "times": "2", "rev-vdW-DF2": [-0.4, 0.44, 8.8, 9.6, 10.1], "r²SCAN+rVV10": [-0.34, 0.53, 7.9, 8.8, 9.5], "optB88-vdW": [-0.42, 0.46, 8.6, 9.4, 10.0], "RPBE": [-0.44, 0.44, 8.8, 9.6, 10.1], "bonds_at_the_saddle": "Si–H 1.57 Å", "log10_prefactor": 13.4}, {"step": "2 H* → H2*", "times": "4", "rev-vdW-DF2": [0.98, 1.68, -3.9, -0.9, 1.2], "r²SCAN+rVV10": [1.19, 1.86, -5.8, -2.5, -0.1], "optB88-vdW": [1.0, 1.76, -4.7, -1.6, 0.6], "RPBE": [0.97, 1.75, -4.6, -1.5, 0.7], "bonds_at_the_saddle": "H–H 0.95 Å", "log10_prefactor": 13.8}, {"step": "H2* → H2(g)", "times": "4", "rev-vdW-DF2": [0.06, 0.06, 11.5, 11.4, 11.4], "r²SCAN+rVV10": [0.06, 0.06, 11.5, 11.5, 11.4], "optB88-vdW": [0.08, 0.08, 11.3, 11.3, 11.2], "RPBE": [-0.02, 0.0, 12.3, 12.1, 12.0], "log10_prefactor": 12.0}]}]}, "competing_reactions": {"fastest_steps_of_each_reactant_and_ligand": {"Mo(PF3)6*": [{"step": "Mo(PF3)6* → Mo(PF3)6(g)", "rev-vdW-DF2": [0.51, 0.51, 12.9, 13.1, 13.1], "r²SCAN+rVV10": [0.64, 0.64, 11.6, 12.5, 13.1], "optB88-vdW": [0.73, 0.73, 10.6, 11.7, 12.5], "RPBE": [-0.34, 0.0, 13.0, 13.1, 13.1], "log10_prefactor": 17.6}, {"step": "Mo(PF3)6* → Mo(PF3)5* + PF3*", "values": "as above"}], "SiH4*": [{"step": "SiH4* → SiH4(g)", "rev-vdW-DF2": [0.23, 0.23, 11.5, 11.7, 11.8], "r²SCAN+rVV10": [0.22, 0.22, 11.5, 11.8, 11.9], "optB88-vdW": [0.28, 0.28, 11.0, 11.3, 11.5], "RPBE": [-0.1, 0.0, 13.0, 13.1, 13.1], "log10_prefactor": 13.7}, {"step": "SiH4* → SiH3* + H*", "values": "as above"}], "PF3*": [{"step": "PF3* → PF3(g)", "values": "as above"}, {"step": "PF3* → PF2* + F*", "rev-vdW-DF2": [-1.21, 0.04, 12.2, 12.2, 12.3], "r²SCAN+rVV10": [-1.17, 0.08, 11.7, 11.9, 12.0], "optB88-vdW": [-1.32, 0.05, 12.0, 12.1, 12.2], "RPBE": [-1.53, 0.04, 12.2, 12.2, 12.3], "bonds_at_the_saddle": "P–F 1.75 Å", "log10_prefactor": 12.6}]}, "the_precursor_alone": {"about": "One dose and purge of the precursor on the clean face at 400 °C, in rev-vdW-DF2's simulation.", "gases_given_off_less_taken_up_per_nm2": {}, "left_on_each_nm2": {}}, "by_thermodynamics": {"about": "Each reactant's most favourable overall reaction by itself or with the film, whatever its rate, among the calculated solids and this network's gases, by rev-vdW-DF2's free energy at 300 °C.", "Mo(PF3)6": {"reaction": "9/4 MoSi2(s) + Mo(PF3)6(g) → 11/4 MoP2(s) + 1/2 MoP(s) + 9/2 SiF4(g)", "electronic energy, and free energy at 200, 300 and 400 °C with each gas at 1 bar, in eV": {"rev-vdW-DF2": [-14.17, -16.69, -17.16, -17.63], "r²SCAN+rVV10": [-14.27, -16.79, -17.26, -17.73], "optB88-vdW": [-14.75, -17.27, -17.74, -18.21], "RPBE": [-13.53, -16.05, -16.52, -16.99]}, "agreement": "The functionals agree on the sign at 300 °C, where they differ by up to 1.22 eV, or 7% of its mean size."}, "SiH4": {"reaction": "SiH4(g) → Si(s) + 2 H2(g)", "electronic energy, and free energy at 200, 300 and 400 °C with each gas at 1 bar, in eV": {"rev-vdW-DF2": [-0.24, -0.74, -0.84, -0.94], "r²SCAN+rVV10": [-0.18, -0.69, -0.78, -0.88], "optB88-vdW": [-0.2, -0.7, -0.8, -0.9], "RPBE": [0.0, -0.51, -0.6, -0.7]}, "agreement": "The functionals agree on the sign at 300 °C, where they differ by up to 0.24 eV, or 32% of its mean size."}}, "decomposition_in_the_gas": {"method": "Single points in Gaussian bases in our DFT code, on PBE0-D3(BJ) structures, for the single steps that a search with the learned potential OrbMol-v2 found likeliest. Saddles have transition-state theory's rates, and bonds that break without one a ceiling, from rejoining at every collision. The rates are for 10 Pa of the vapour in 100 Pa of N2, and are forward ones alone, so less is lost where the products rejoin. Surfaces, chains and routes of several steps aren't counted, and can be far faster. Against 5 measured rates of silanes' and aluminium alkyls' eliminations at high pressure, the rates were off by a mean factor of 18.1 in ωB97M-V, 19.8 in PBE0-D3(BJ) and 86.0 in r²SCAN-D4. As free-energy barriers, in ωB97M-V, 8 differences between them of over 0.2 eV (0.68 on average) were 29% off, and 100% had the right sign. So ωB97M-V missed our pass mark (tenfold, with differences under 50% off and 85% right in sign). No transition metal's rate was checked, nor the slowing at low pressure. These rates aren't in the simulation.", "Mo(PF3)6": {"fastest_at_400_°C": "Mo(PF3)6 → Mo(PF3)5 + PF3", "log10 of a ceiling on the calculated channels' forward rate per second at 200, 300 and 400 °C": {"ωB97M-V": [0.9, 4.5, 6.5], "PBE0-D3(BJ)": [0.1, 3.7, 6.2], "r²SCAN-D4": [0.7, 4.3, 6.5], "ωB97M(2)": [-0.1, 3.6, 6.1]}}, "SiH4": {"fastest_at_400_°C": "SiH4 → SiH2 + H2", "doubts": ["This molecule is one of the check's. At 837 °C and high pressure, ωB97M-V's rate for single molecules is 7.4 times too slow."], "log10 of the calculated channels' forward rate per second at 200, 300 and 400 °C": {"ωB97M-V": [-13.9, -9.4, -6.3], "PBE0-D3(BJ)": [-14.8, -10.2, -6.9], "r²SCAN-D4": [-15.2, -10.5, -7.2], "ωB97M(2)": [-14.9, -10.2, -7.0], "CCSD(T)": [-14.4, -9.8, -6.7]}}}}, "simulated_growth": {"about": "Simulated every 25 °C. Growth is the metal's atoms a nm² in the last cycle, and counts from 0.15. It's unlimited, as in chemical vapour deposition, if it's over 30 or if a dose of the precursor by itself still deposits over a quarter as much after 200 to 1,900 s of it, on the shared steps, which lack any traps or routes that this cycle's add. That deposit may then still be changing, by tenfold or more. What one reactant deposits otherwise is named at about that share, and etching is a net loss of the metal. Such rates assume an endless supply of gas. Self-limited growth needn't be saturated, since the cycle may clear the residues that stop a reactant by itself. A window is where growth is self-limited, the metal's share of the deposit is within 9 at.% of the film's, the precursor doesn't go on depositing with its residues, and no foreign solid is named. One is named only if it's favoured at the end of every dose (in unlimited growth, of the precursor's), among the elements and the incomplete set of compounds, nearly all binary, that were calculated. The face also has to hold over one atom a nm² of each of its foreign elements, even if only in whole ligands, so a solid may be favoured within a window too. Of several, the one that gains most for each of its atoms is named, though another may be more stable. All four functionals put every checked deposition from a halide, a carbonyl or RuO4 too far uphill, by about half of its enthalpy's mean size, so a lack of growth, or etching, may be false even where they agree.", "doubt": "Near or below the simulated amounts of Si*, DFT's layers rebuild the face or react, so their saturation is unsure, and a real face may go on reacting.", "rev-vdW-DF2": {"outcomes": {"50 to 650 °C": "no growth of MoSi2"}, "°C": [100, 150, 200, 250, 300, 350, 400], "Mo in a cycle": [0, 0, 0, 0, 0, 0, 0], "Si in a cycle": [0, 0, 0, 0, 0, 0, 0], "Mo from the precursor alone": [0, 0, 0, 0, 0, 0, 0], "at_400_°C_where_the_cycles_give_no_growth": {"left_on_each_nm2": {"Si*": 17}, "most_limiting_step": "Mo(PF3)6* → Mo(PF3)5* + PF3*, in the dose and purge of Mo(PF3)6. Its barrier on the bare face is 1.35 eV. Made ten times faster both ways, it raises the growth a few cycles later from 7.5e-07 to 7.5e-06, the most of 18 tried that pile up no residue. Over the last 20 of 200 more cycles the mean growth is 7.5e-06 with that haste, and 7.5e-07 without."}}, "r²SCAN+rVV10": {"outcomes": {"50 to 650 °C": "no growth of MoSi2"}, "°C": [100, 150, 200, 250, 300, 350, 400], "Mo in a cycle": [0, 0, 0, 0, 0, 0, 0], "Si in a cycle": [0, 0, 0, 0, 0, 0, 0], "Mo from the precursor alone": [0, 0, 0, 0, 0, 0, 0], "at_400_°C_where_the_cycles_give_no_growth": {"left_on_each_nm2": {"Si*": 17}, "most_limiting_step": "Mo(PF3)6* → Mo(PF3)5* + PF3*, in the dose and purge of Mo(PF3)6. Its barrier on the bare face is 1.48 eV. Made ten times faster both ways, it raises the growth a few cycles later from 7.1e-07 to 7.1e-06, the most of 18 tried that pile up no residue. Over the last 20 of 200 more cycles the mean growth is 7.1e-06 with that haste, and 7.1e-07 without."}}, "optB88-vdW": {"outcomes": {"50 to 650 °C": "no growth of MoSi2"}, "°C": [100, 150, 200, 250, 300, 350, 400], "Mo in a cycle": [0, 0, 0, 0, 0, 0, 0], "Si in a cycle": [0, 0, 0, 0, 0, 0, 0], "Mo from the precursor alone": [0, 0, 0, 0, 0, 0, 0], "at_400_°C_where_the_cycles_give_no_growth": {"left_on_each_nm2": {"Si*": 17}, "most_limiting_step": "Mo(PF3)6* → Mo(PF3)5* + PF3*, in the dose and purge of Mo(PF3)6. Its barrier on the bare face is 1.25 eV. Made ten times faster both ways, it raises the growth a few cycles later from 0.00018 to 0.0018, the most of 20 tried that pile up no residue. Over the last 20 of 200 more cycles the mean growth is 0.0016 with that haste, and 0.00018 without."}}, "RPBE": {"outcomes": {"50 to 650 °C": "no growth of MoSi2"}, "°C": [100, 150, 200, 250, 300, 350, 400], "Mo in a cycle": [0, 0, 0, 0, 0, 0, 0], "Si in a cycle": [0, 0, 0, 0, 0, 0, 0], "Mo from the precursor alone": [0, 0, 0, 0, 0, 0, 0], "at_400_°C_where_the_cycles_give_no_growth": {"left_on_each_nm2": {"Si*": 6.4, "H*": 0.053}}}, "rev-vdW-DF2, if every adsorbate crowds every other": {"50 to 650 °C": "no growth of MoSi2"}}, "one_simulated_cycle": {"about": "Cycle 100 of rev-vdW-DF2's simulation at 400 °C, on each nm². Only the largest amounts are given.", "doses": [{"dose": "Mo(PF3)6", "gases_given_off_less_taken_up": {}, "left_after_its_purge": {"Si*": 17}, "change_in_solids": {}}, {"dose": "SiH4", "gases_given_off_less_taken_up": {}, "left_after_its_purge": {"Si*": 17}, "change_in_solids": {}}]}, "simulated_window_up_to_400_°C": {"rev-vdW-DF2": "none", "r²SCAN+rVV10": "none", "optB88-vdW": "none", "RPBE": "none", "agreement": "No functional has one.", "rev-vdW-DF2, if every adsorbate crowds every other": "none"}}